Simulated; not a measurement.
{"formula": "Pd7AuAs2", "space_group": "I4/mmm", "property": "relaxed structure and formation energy", "method": {"name": "r²SCAN", "program": "dft", "known_error": "On compounds other than oxides and halides in our tests, it missed measured formation enthalpies by 0.06 eV per atom and volumes by 1.6% on average. Its competing phases and elements may have used any of our builds. Put on one zero, their energies agreed within 0.13 meV per atom in nine of ten, but about one magnetic run in fifty ended in another state."}, "notes": ["A learned potential took the relaxation's first steps, and DFT finished it. No distortion of lower symmetry was looked for, except any that an order of spins or orbitals brings, so the crystal may be unstable against one.", "The values with spin–orbit coupling rest on a further run, with no atom moved. All the others leave it out.", "The hull is built from a list of measured and predicted phases of these elements, in the same method. Most of those were relaxed by a learned potential and then loosely by DFT, which in a few left the potential's cell as it was.", "In our tests the cohesive energies of 22 transition metals missed by 0.4 eV per atom on average, and a compound carries its elements' errors in proportion.", "The states at the Fermi level are averaged over about 0.1 eV.", "A label such as Pd1 counts that element's sites, in the structure's order.", "The formation energy is relative to fcc Pd (ferromagnetic in r²SCAN, unlike the real metal; the moments lower that metal by about 10 meV per Pd atom), fcc Au and black As (not its usual form).", "Our list of phases has no other structure of this formula, so none was compared."], "structure": {"cell": {"a": 4.024, "c": 20.051}, "sites": [["Pd", "2a", 0, 0, 0], ["Pd", "4d", 0, 0.5, 0.25], ["Pd", "8g", 0, 0.5, 0.1004], ["Au", "2b", 0, 0, 0.5], ["As", "4e", 0, 0, 0.1711]], "relaxed_in": "r²SCAN", "before_relaxation": {"source": "a calculated one from the Alexandria database", "space_group": "I4/mmm", "cell": {"a": 4.062, "c": 20.232}, "sites": [["Pd", "2a", 0, 0, 0], ["Pd", "4d", 0, 0.5, 0.25], ["Pd", "8g", 0, 0.5, 0.1006], ["Au", "2b", 0, 0, 0.5], ["As", "4e", 0, 0, 0.1711]]}}, "values": {"formation_energy_eV_per_atom": -0.288, "energy_above_hull_meV_per_atom": 30, "cohesive_energy_eV_per_atom": 4.07, "band_gap_eV": 0.0, "states_at_fermi_level_per_eV_per_atom": 0.51, "unenhanced_sommerfeld_coefficient_mJ_per_K2_per_mol_of_atoms": 1.19, "density_g_per_cm3": 11.17, "volume_Å3_per_atom": 16.23, "magnetic_order": "none", "formation_energy_with_spin_orbit_eV_per_atom": -0.286, "band_gap_with_spin_orbit_eV": 0.0, "states_at_fermi_level_with_spin_orbit_per_eV_per_atom": 0.5, "dimensions_of_bonding": 3, "is_polar": false, "nearest_neighbours_Å": {"Pd–As": 2.46, "Pd–Au": 2.85}, "neighbours": {"Pd1": "4 Au at 2.85 Å and 8 Pd at 2.85 Å [cuboctahedron]", "Pd2": "4 As at 2.56 Å and 6 Pd (4 at 2.85 and 2 at 3.00 Å) [PdAs₄ tetrahedron, angles 104 to 112°]", "Pd3": "2 As at 2.46 Å (110° apart), 7 Pd (6 at 2.85 and 1 at 3.00 Å) and 2 Au at 2.85 Å", "Au": "12 Pd at 2.85 Å [cuboctahedron]", "As": "8 Pd (4 at 2.46 and 4 at 2.56 Å) [AsPd₈ cube]"}, "lowest_mixture_of_other_formulas": [{"formula": "Pd3As", "space_group": "I-4", "share_of_atoms": 0.68, "formation_energy_eV_per_atom": -0.368, "structure_is_from": "the Materials Project"}, {"formula": "Pd5AuAs", "space_group": "P4/mmm", "share_of_atoms": 0.21, "formation_energy_eV_per_atom": -0.263, "structure_is_by_analogy": true}, {"formula": "Pd4Au7", "space_group": "P-1", "share_of_atoms": 0.11, "formation_energy_eV_per_atom": -0.107, "structure_is_by_analogy": true}], "energy_above_that_mixture_meV_per_atom": 30}, "notes_on_the_results": {"notes": ["Through its 4 As, Pd2 shares edges with 6 Pd, and corners with 16 Pd (Pd–As–Pd 104 to 177°). Through its 2 As, Pd3 shares an edge with 1 Pd, and corners with 12 Pd (Pd–As–Pd 71 to 177°). That count leaves out Au.", "The relaxed crystal is itself among the listed phases, one from Alexandria.", "No lower state came from starting with parallel spins."]}, "run_times": {"relaxation_and_ground_state": ["The learned potential PET-MAD, first guess at the structure, which DFT may not use (10 atoms): 15 s on 4 vCPUs (Intel Xeon).", "r²SCAN single point, 5 runs (10 atoms): from 9 s (64 k-points, spin-polarised) to 21 s (576 k-points) on 4 vCPUs (AMD EPYC), summing to 68 s.", "r²SCAN relaxation (10 atoms, 243 k-points, 4 steps): 18 s on 4 vCPUs (AMD EPYC).", "r²SCAN single point with band energies (10 atoms, 288 k-points, bands at 157 k-points): 9 s on 16 vCPUs (AMD EPYC).", "r²SCAN single point with density of states (10 atoms, 147 k-points, 1,176-point k-mesh for the density of states): 21 s on 4 vCPUs (AMD EPYC).", "r²SCAN+SOC single point with density of states (10 atoms, 147 k-points, 1,176-point k-mesh for the density of states): 27 s on 16 vCPUs (AMD EPYC).", "Together these used 18 vCPU-minutes."]}}